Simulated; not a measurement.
{"formula": "Na2AlSi3O8(OH)", "space_group": "P-1", "property": "orbital make-up of the electronic states", "method": {"name": "r²SCAN, with Löwdin's projections of the states", "program": "our DFT code", "known_error": "In our tests on 61 crystals, our DFT code and VASP agreed within 0.05 eV on a centre and 1 point on a share nine times in ten, but another choice of orbitals often changes a share by 10 to 60% of itself, and typically moves a centre by 0.1 eV, or by 0.3 for an early metal's d and 0.7 for a metal's p."}, "notes": ["Our DFT code projects the states on free atoms' orbitals, made orthogonal by Löwdin's method, and our own script averages over energy, so counts and shares are approximate.", "A shell's centre is the mean energy of the middle 80% of its filled states, over all its element's atoms, and its marks are the means around their 10% and 90% points. Its count includes its share of the bonds, so a formally empty shell has one too.", "What a shell has below the lowest energy that is counted, as in the 2s bands of N, O and F, is left out, so its count can be short.", "Energies are from the valence-band top, and states are counted down to −12 eV. A shell may have gaps between its marks, so its centre is a mean and needn't be a level. Weight in a distant band can pull a mark far out, and the centre too.", "The shares of the highest filled and the lowest empty state are means over any states that are degenerate with them. Those within 0.3 eV can differ, since a flatter band nearby can outweigh that state.", "The remaining notes are on the crystal's structure and ground state.", "The gap in r²SCAN is typically 20 to 30% too narrow, by our tests."], "caution": "Some of these results are doubtful; see the notes after them.", "structure": {"cell": {"a": 7.184, "b": 7.265, "c": 8.646, "alpha": 80.21, "beta": 79.17, "gamma": 64.34}, "sites": [["Na", "2i", 0.1151, 0.215, 0.0545], ["Na", "2i", 0.2615, 0.4132, 0.4429], ["Al", "2i", 0.4545, 0.8038, 0.8528], ["H", "2i", 0.0866, 0.4337, 0.7498], ["Si", "2i", 0.0823, 0.0941, 0.6939], ["Si", "2i", 0.3068, 0.9453, 0.3636], ["Si", "2i", 0.3934, 0.4021, 0.813], ["O", "2i", 0.0266, 0.331, 0.6472], ["O", "2i", 0.126, 0.9558, 0.269], ["O", "2i", 0.1397, 0.4997, 0.8195], ["O", "2i", 0.2018, 0.9977, 0.8502], ["O", "2i", 0.2309, 0.9543, 0.5504], ["O", "2i", 0.3649, 0.1334, 0.2869], ["O", "2i", 0.4567, 0.2371, 0.9653], ["O", "2i", 0.4771, 0.5764, 0.7958], ["O", "2i", 0.4942, 0.278, 0.6524]], "relaxed_in": "r²SCAN", "starting_structure": "a measured one from the Crystallography Open Database"}, "values": {"filled_shells": {"Al 3p": {"electrons_per_atom": 0.7, "centre_eV": -3.56, "lower_mark_eV": -5.4, "upper_mark_eV": -1.4}, "H 1s": {"electrons_per_atom": 0.4, "centre_eV": -6.05, "lower_mark_eV": -7.2, "upper_mark_eV": -3.7}, "Si 3p": {"electrons_per_atom": 0.9, "centre_eV": -4.31, "lower_mark_eV": -6.6, "upper_mark_eV": -1.7}, "O 2p": {"electrons_per_atom": 5.2, "centre_eV": -2.55, "lower_mark_eV": -6.1, "upper_mark_eV": -0.4}}, "shares_within_0.3_eV_of_the_valence_band_top_percent": {"O 2p": 96, "Si 3p": 1, "the rest": 2}, "shares_within_0.3_eV_of_the_conduction_band_bottom_percent": {"O 2p": 2, "Al 3p": 1, "H 1s": 1, "Si 3p": 1, "the rest": 95}, "shares_of_the_highest_filled_state_percent": {"O 2p": 97, "Si 3p": 1, "the rest": 2}, "shares_of_the_lowest_empty_state_percent": {"H 1s": 1, "Al 3p": 1, "the rest": 98}}, "ground_state": {"method": "r²SCAN", "program": "our DFT code", "energy_above_hull_meV_per_atom": 0, "magnetic_order": "none"}, "notes_on_the_results": {"notes": ["The rest of the states lies in shells that aren't named, such as most elements' outer s, or in no orbital, as between the atoms. At the conduction-band bottom it is so large that the named shells are a poor description. Most metals' empty p shells aren't projected on, so their neighbours' counts and shares take in part of that weight."]}, "run_times": {"this_property": ["Our DFT code, r²SCAN single point with density of states (32 atoms, 48 k-points, 567-point k-mesh for the density of states): 72 s on 16 vCPUs (AMD EPYC)."]}}